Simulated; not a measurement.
{"formula": "KTlPaCl6", "space_group": "P-31c", "property": "Bader charges", "method": {"name": "r²SCAN+rVV10, with Bader's analysis of the density", "program": "our DFT code", "known_error": "In our tests on over 100 crystals, our DFT code's and VASP's mean charges of an element differed by 0.01 e in the median, and by about 0.3 e at most, in perchlorates, where our DFT code's match a calculation with all the electrons."}, "notes": ["A Bader charge is not an oxidation state: in a salt it's usually smaller, and in an alloy it also counts how the atoms share the space.", "Our own script averages the atoms' charges, and gives any maximum of the density on a bond between two like atoms of a non-metal or metalloid to those atoms.", "The values leave out spin–orbit coupling.", "The remaining notes are on the crystal's structure and ground state.", "Few compounds of Pa have been made, so a missing competing phase is likelier than usual.", "A partly filled 5f shell has several states in r²SCAN, and a calculation can end in one that is up to 0.1 eV per atom above the lowest, with another gap and another ranking of the magnetic orders.", "r²SCAN puts the filled 5f levels of protactinium too high and the empty ones too low, so the real gap may be much wider than r²SCAN's, as it was by 1.5 to 2 eV in our tests of three dioxides.", "With spin–orbit coupling a gap in r²SCAN+rVV10 is usually too narrow, so it needn't be nearer the real one than the gap without.", "r²SCAN+rVV10 can choose the wrong magnetic order, or give one to a crystal that really has none."], "caution": "The crystal's structure or ground state is in some doubt; see the notes after the results.", "values": {"mean_charges_e": {"K": 0.87, "Tl": 0.8, "Pa": 2.49, "Cl": -0.69}, "mean_basin_volumes_Å3": {"K": 21.7, "Tl": 33.2, "Pa": 19.7, "Cl": 36.0}}, "structure": {"cell": {"a": 7.682, "c": 11.959}, "sites": [["K", "2c", "1/3", "2/3", 0.25], ["Tl", "2b", 0, 0, 0], ["Pa", "2d", "2/3", "1/3", 0.25], ["Cl", "12i", 0.0448, 0.3843, 0.6252]], "relaxed_in": "r²SCAN+rVV10", "starting_structure": "a calculated one from the Alexandria database"}, "ground_state": {"method": "r²SCAN+rVV10", "program": "our DFT code", "energy_above_hull_meV_per_atom": 33, "magnetic_order": "ferromagnetic", "kind_of_order_is_decided_in_this_method": false}, "notes_on_the_results": {"notes": ["The basins leave out 5% of the cell, where the density is under 0.001 electrons per bohr³.", "The remaining notes are on the crystal's structure and ground state.", "The ground state's moments on protactinium are the spins alone, without the orbital moments that spin–orbit coupling brings. The real moments on protactinium, and their order, may be quite different, or they may vanish.", "The magnetic order is undecided, since the lowest states are too close to rank with confidence. The spins lie 7.4 Å or more apart and hardly couple, so they would be paramagnetic at all but the lowest temperatures."]}, "run_times": {"this_property": ["Our DFT code, r²SCAN+rVV10 single point with Bader charges (18 atoms, 81 k-points, spin-polarised): 54 s on 16 vCPUs (Intel Xeon)."]}}